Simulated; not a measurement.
{"series": "Guests as interstitials at the (10-12) twin boundary of TaN (WC type)", "what_changes": "the guest", "about": "These values are gathered from the members' own records, and the series may have further members that aren't given here. A pair of members is compared in the methods that have both. The methods disagree on it if two put it in opposite orders, each by more than any stated margin, and it's otherwise too close to tell if one is within that margin. Signs are counted likewise. A percentage is null where the mean size is within the margin. Agreement between methods doesn't show that they're right.", "quantities": [{"quantity": "segregation energy, in eV: the guest's lowest form at the boundary less its lowest in the bulk, so negative where it's bound", "methods_and_checks": [{"for": ["H as an interstitial", "O as an interstitial"], "about": "r²SCAN relaxations, from a learned potential's search, with the other methods as single points on those structures, scaled to their own lattices. They're at 0 K, with one guest in a small periodic cell. A guest is kept to its named sort of site, in the bulk too, though it may prefer another. In our tests on 6 cases in conducting compounds, twice the area moved the lowest segregation energy by 0.03 eV on average (3% of the mean size, and at most 0.05 eV), and the change in the work of separation by 0.02 eV on average (2% of the mean size, and at most 0.03 eV). Harder searches on other potentials found a form over 0.05 eV lower, in the bulk or at the boundary, in 1 of 20 random cases, and on the faces in 1 of 20. The wider cells were of NiAl, RuAl and TiN, the searches were in those, ZrN and TaN, and neither had a silicide or an antisite. An added guest in a conducting compound has many forms. Too few measurements could be compared to pass or fail our segregation energies in conducting compounds. Against the only one, a loosely measured free energy in NiAl, r²SCAN bound the guest too strongly, by 438% of the measured size."}, {"for": ["F as an interstitial", "Cu as an interstitial"], "about": "r²SCAN relaxations, from a learned potential's search, with the other methods as single points on those structures, scaled to their own lattices. They're at 0 K, with one guest in a small periodic cell. A guest is kept to its named sort of site, in the bulk too, though it may prefer another. In our tests on 6 cases in conducting compounds, twice the area moved the lowest segregation energy by 0.03 eV on average (3% of the mean size, and at most 0.05 eV), and the change in the work of separation by 0.02 eV on average (2% of the mean size, and at most 0.03 eV). Harder searches on other potentials found a form over 0.05 eV lower, in the bulk or at the boundary, in 1 of 20 random cases, and on the faces in 1 of 20. The wider cells were of NiAl, RuAl and TiN, the searches were in those, ZrN and TaN, and neither had a silicide or an antisite. An added guest in a conducting compound has many forms. The perfect crystal's energy, from which a segregation energy counts, is corrected to a cell of 432 sites, by r²SCAN's change there, in every method. Too few measurements could be compared to pass or fail our segregation energies in conducting compounds. Against the only one, a loosely measured free energy in NiAl, r²SCAN bound the guest too strongly, by 438% of the measured size."}], "members": [{"member": "H as an interstitial", "r²SCAN": -1.31, "PBEsol": -1.33, "RPBE": -1.22}, {"member": "O as an interstitial", "r²SCAN": -3.31, "PBEsol": -3.37, "RPBE": -3.02}, {"member": "F as an interstitial", "r²SCAN": -3.39, "PBEsol": -3.42, "RPBE": -3.17}, {"member": "Cu as an interstitial", "r²SCAN": -5.22, "PBEsol": -5.06, "RPBE": -4.89}], "agreement": {"margin": 0.05, "all methods": {"on_each_member's_sign": {"agree": 4, "disagree": 0}, "on_each_pair's_order": {"agree": 5, "disagree": 0, "too_close_to_tell": 1}}, "PBEsol against r²SCAN": {"on_each_member's_sign": {"agree": 4, "disagree": 0}, "on_each_pair's_order": {"agree": 5, "disagree": 0, "too_close_to_tell": 1}, "mean_difference": 0.0125, "mean_absolute_difference_as_percent_of_the_mean_size": 2.0, "mean_absolute_difference_in_changes_between_members_as_percent_of_their_mean_size": 5.7}, "RPBE against r²SCAN": {"on_each_member's_sign": {"agree": 4, "disagree": 0}, "on_each_pair's_order": {"agree": 6, "disagree": 0}, "mean_difference": 0.233, "mean_absolute_difference_as_percent_of_the_mean_size": 7.0, "mean_absolute_difference_in_changes_between_members_as_percent_of_their_mean_size": 6.7}}}, {"quantity": "change in the ideal work of separation, in eV for each guest, when the boundary is parted into two free faces, with the guest in its lowest form on or just under either face", "methods_and_checks": ["r²SCAN relaxations, from a learned potential's search, with the other methods as single points on those structures, scaled to their own lattices. They're at 0 K, with one guest in a small periodic cell. A guest is kept to its named sort of site, in the bulk too, though it may prefer another. In our tests on 6 cases in conducting compounds, twice the area moved the lowest segregation energy by 0.03 eV on average (3% of the mean size, and at most 0.05 eV), and the change in the work of separation by 0.02 eV on average (2% of the mean size, and at most 0.03 eV). Harder searches on other potentials found a form over 0.05 eV lower, in the bulk or at the boundary, in 1 of 20 random cases, and on the faces in 1 of 20. The wider cells were of NiAl, RuAl and TiN, the searches were in those, ZrN and TaN, and neither had a silicide or an antisite. An added guest in a conducting compound has many forms. Too few measurements could be compared to pass or fail our changes to cohesion in conducting compounds. r²SCAN had the right sign for 0 of 2 guests that mechanical tests find to strengthen NiAl's boundaries, or for 2 of 2 with the guest left where the cut finds it. No other compound was checked."], "members": [{"member": "H as an interstitial", "note": "In r²SCAN, PBEsol and RPBE, on the faces, the cell without the guest is magnetic, and the guest can change its moments.", "r²SCAN": -1.02, "PBEsol": -0.98, "RPBE": -1.1}, {"member": "O as an interstitial", "note": "In r²SCAN, PBEsol and RPBE, on the faces, the cell without the guest is magnetic, and the guest can change its moments.", "r²SCAN": -2.24, "PBEsol": -2.46, "RPBE": -2.64}, {"member": "F as an interstitial", "note": "In r²SCAN, PBEsol and RPBE, on the faces, the cell without the guest is magnetic, and the guest can change its moments.", "r²SCAN": -3.22, "PBEsol": -3.41, "RPBE": -3.55}, {"member": "Cu as an interstitial", "note": "In r²SCAN, PBEsol and RPBE, on the faces, the cell without the guest is magnetic, and the guest can change its moments.", "r²SCAN": -2.35, "PBEsol": -2.33, "RPBE": -2.75}], "agreement": {"margin": 0.05, "all methods": {"on_each_member's_sign": {"agree": 4, "disagree": 0}, "on_each_pair's_order": {"agree": 5, "disagree": 1}}, "PBEsol against r²SCAN": {"on_each_member's_sign": {"agree": 4, "disagree": 0}, "on_each_pair's_order": {"agree": 5, "disagree": 1}, "mean_difference": -0.0875, "mean_absolute_difference_as_percent_of_the_mean_size": 5.3, "mean_absolute_difference_in_changes_between_members_as_percent_of_their_mean_size": 14.8}, "RPBE against r²SCAN": {"on_each_member's_sign": {"agree": 4, "disagree": 0}, "on_each_pair's_order": {"agree": 6, "disagree": 0}, "mean_difference": -0.302, "mean_absolute_difference_as_percent_of_the_mean_size": 13.7, "mean_absolute_difference_in_changes_between_members_as_percent_of_their_mean_size": 15.4}}}]}